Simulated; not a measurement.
{"material": "amorphous La₀.₉Hf₀.₁O₀.₉₄N₀.₄ on 4H-SiC", "family": "amorphous insulators on GaN and silicon carbide", "design": {"channel": "4H-SiC", "host": "La", "guest": "Hf", "share": 0.1, "nitrogen": 0.3}, "what": "one periodic stack of partly crystallised La₀.₉Hf₀.₁O₀.₉₄N₀.₄ and 4H-SiC(0001), with two interfaces", "formula": "Hf4La35C120H24N19O44Si120", "method": "Quenched from the melt with the learned potential PET-MAD, and partly relaxed in r²SCAN with the channel's inner planes held. The barriers use this stack's line-up, HSE06 edges for the channel, and dielectric-dependent PBE0 edges for the vibrating glass. The channel is two mirrored halves, whose backs are capped with hydrogen and face each other across a gap.", "check_against_measurements": {"summary": "Barriers for holes were compared with 18 photoemission values from three groups, mostly of simple oxides on GaN. A change of insulator within one group's values was 0.63 eV off, against 1.03 eV for predicting no change, but among the metal oxides alone it was hardly better than predicting no change. Barriers for electrons failed the same check (1.6 eV off, no better than no change), and oxynitrides, the interface's own dipole and the other properties are unchecked.", "properties": {"barrier for holes": {"bar": "missed, with an error in a change of 0.63 eV, where 0.5 was allowed and predicting no change gives 1.03", "least_change_taken_as_resolved": "0.65 eV"}}, "failed": {"barrier for electrons": "an error in a change of 1.63 eV, against a bar of 0.50 and 1.60 for predicting no change"}}, "known_limit": "Against 12 measured cases on GaN and SiC, ten of this method's conduction edges were within about 0.8 eV, as often high as low. MgO's was about 3 eV too low, and that of an oxide of Al and Ti 1.5 eV too high. So a change in the barrier for electrons between insulators was no better than predicting none.", "caveats": ["By our own rule, a cell is partly crystallised if its cations' strongest Bragg peak is over half a perfect crystal's. Glassy ones have 0.15 to 0.4 of it, and some lie between.", "The hybrid's gaps of these glasses can miss those of real films by about 2 eV either way. Silica's is 9.9 eV against a measured 8.9 (Afanas'ev and Stesmans, 2000), and MgO's barriers on GaN are 2.3 eV for holes and 0.1 for electrons, against a measured 1.2 and 2.8 (Supardan and colleagues, 2019)."], "quench_ps": 13.8, "partly_crystallised": true, "strongest_bragg_peak_of_the_cations": 0.565, "barriers_ev": {"electrons": -0.447, "holes": 0.392}, "r2scan_gap_at_one_k_point_ev": 1.388, "largest_force_left_ev_angstrom": 0.152, "structure_from_learned_potential": {"lattice_angstrom": [[9.228, 5.328, 0.0], [-9.228, 5.328, 0.0], [0.0, 0.0, 48.877]], "sites_fractional": [["Si", 0.9977, 0.5023, 0.5605], ["Si", 0.1717, 0.835, 0.5616], ["Si", 0.0008, 0.9973, 0.5628], ["Si", 0.1675, 0.3268, 0.5625], ["Si", 0.3261, 0.6579, 0.5605], ["Si", 0.3342, 0.1657, 0.5621], ["Si", 0.4961, 0.4967, 0.5549], ["Si", 0.6534, 0.8209, 0.5632], ["Si", 0.5016, 0.0026, 0.5609], ["Si", 0.6659, 0.3411, 0.5611], ["Si", 0.8344, 0.6673, 0.559], ["Si", 0.833, 0.1703, 0.5631], ["C", 0.1651, 0.6665, 0.5475], ["C", 0.3349, 0.001, 0.548], ["C", 0.1657, 0.1625, 0.5485], ["C", 0.3286, 0.4948, 0.5469], ["C", 0.4947, 0.8301, 0.5485], ["C", 0.4971, 0.3299, 0.5468], ["C", 0.6656, 0.6649, 0.5469], ["C", 0.8288, 0.9963, 0.551], ["C", 0.6683, 0.1715, 0.5488], ["C", 0.8324, 0.5007, 0.5468], ["C", 0.0028, 0.834, 0.5482], ["C", 0.0016, 0.3335, 0.5493], ["Si", 0.1664, 0.6671, 0.5092], ["Si", 0.3333, 0.0001, 0.5095], ["Si", 0.1661, 0.1656, 0.5098], ["Si", 0.3319, 0.4988, 0.5085], ["Si", 0.4992, 0.8331, 0.5097], ["Si", 0.4993, 0.3321, 0.5085], ["Si", 0.6667, 0.667, 0.5085], ["Si", 0.8323, 0.9994, 0.5107], ["Si", 0.6674, 0.1678, 0.5098], ["Si", 0.8333, 0.4998, 0.5088], ["Si", 0.0011, 0.8341, 0.5095], ["Si", 0.0002, 0.3329, 0.51], ["C", 0.1667, 0.5, 0.4964], ["C", 0.3333, 0.8333, 0.4964], ["C", 0.1667, 1.0, 0.4964], ["C", 0.3333, 0.3333, 0.4964], ["C", 0.5, 0.6667, 0.4964], ["C", 0.5, 0.1667, 0.4964], ["C", 0.6667, 0.5, 0.4964], ["C", 0.8333, 0.8333, 0.4964], ["C", 0.6667, 1.0, 0.4964], ["C", 0.8333, 0.3333, 0.4964], ["C", 0.0, 0.6667, 0.4964], ["C", 0.0, 0.1667, 0.4964], ["Si", 0.1667, 0.5, 0.4577], ["Si", 0.3333, 0.8333, 0.4577], ["Si", 0.1667, 1.0, 0.4577], ["Si", 0.3333, 0.3333, 0.4577], ["Si", 0.5, 0.6667, 0.4577], ["Si", 0.5, 0.1667, 0.4577], ["Si", 0.6667, 0.5, 0.4577], ["Si", 0.8333, 0.8333, 0.4577], ["Si", 0.6667, 1.0, 0.4577], ["Si", 0.8333, 0.3333, 0.4577], ["Si", 0.0, 0.6667, 0.4577], ["Si", 0.0, 0.1667, 0.4577], ["C", 0.1667, 0.6667, 0.4447], ["C", 0.3333, 0.0, 0.4447], ["C", 0.1667, 0.1667, 0.4447], ["C", 0.3333, 0.5, 0.4447], ["C", 0.5, 0.8333, 0.4447], ["C", 0.5, 0.3333, 0.4447], ["C", 0.6667, 0.6667, 0.4447], ["C", 0.8333, 0.0, 0.4447], ["C", 0.6667, 0.1667, 0.4447], ["C", 0.8333, 0.5, 0.4447], ["C", 0.0, 0.8333, 0.4447], ["C", 0.0, 0.3333, 0.4447], ["Si", 0.1667, 0.6667, 0.4061], ["Si", 0.3333, 0.0, 0.4061], ["Si", 0.1667, 0.1667, 0.4061], ["Si", 0.3333, 0.5, 0.4061], ["Si", 0.5, 0.8333, 0.4061], ["Si", 0.5, 0.3333, 0.4061], ["Si", 0.6667, 0.6667, 0.4061], ["Si", 0.8333, 0.0, 0.4061], ["Si", 0.6667, 0.1667, 0.4061], ["Si", 0.8333, 0.5, 0.4061], ["Si", 0.0, 0.8333, 0.4061], ["Si", 0.0, 0.3333, 0.4061], ["C", 1.0, 0.5, 0.3934], ["C", 0.1667, 0.8333, 0.3934], ["C", 0.0, 0.0, 0.3934], ["C", 0.1667, 0.3333, 0.3934], ["C", 0.3333, 0.6667, 0.3934], ["C", 0.3333, 0.1667, 0.3934], ["C", 0.5, 0.5, 0.3934], ["C", 0.6667, 0.8333, 0.3934], ["C", 0.5, 1.0, 0.3934], ["C", 0.6667, 0.3333, 0.3934], ["C", 0.8333, 0.6667, 0.3934], ["C", 0.8333, 0.1667, 0.3934], ["Si", 1.0, 0.5, 0.3546], ["Si", 0.1667, 0.8333, 0.3546], ["Si", 0.0, 0.0, 0.3546], ["Si", 0.1667, 0.3333, 0.3546], ["Si", 0.3333, 0.6667, 0.3546], ["Si", 0.3333, 0.1667, 0.3546], ["Si", 0.5, 0.5, 0.3546], ["Si", 0.6667, 0.8333, 0.3546], ["Si", 0.5, 1.0, 0.3546], ["Si", 0.6667, 0.3333, 0.3546], ["Si", 0.8333, 0.6667, 0.3546], ["Si", 0.8333, 0.1667, 0.3546], ["C", 0.1667, 0.6667, 0.3417], ["C", 0.3333, 0.0, 0.3417], ["C", 0.1667, 0.1667, 0.3417], ["C", 0.3333, 0.5, 0.3417], ["C", 0.5, 0.8333, 0.3417], ["C", 0.5, 0.3333, 0.3417], ["C", 0.6667, 0.6667, 0.3417], ["C", 0.8333, 0.0, 0.3417], ["C", 0.6667, 0.1667, 0.3417], ["C", 0.8333, 0.5, 0.3417], ["C", 0.0, 0.8333, 0.3417], ["C", 0.0, 0.3333, 0.3417], ["H", 0.1667, 0.6667, 0.3198], ["H", 0.3333, 0.0, 0.3198], ["H", 0.1667, 0.1667, 0.3198], ["H", 0.3333, 0.5, 0.3198], ["H", 0.5, 0.8333, 0.3198], ["H", 0.5, 0.3333, 0.3198], ["H", 0.6667, 0.6667, 0.3198], ["H", 0.8333, 0.0, 0.3198], ["H", 0.6667, 0.1667, 0.3198], ["H", 0.8333, 0.5, 0.3198], ["H", 0.0, 0.8333, 0.3198], ["H", 0.0, 0.3333, 0.3198], ["Si", 0.0062, 0.5082, 0.9966], ["Si", 0.1849, 0.8462, 0.9992], ["Si", 0.0081, 0.0016, 0.997], ["Si", 0.1677, 0.3337, 0.9978], ["Si", 0.338, 0.6696, 0.9993], ["Si", 0.3647, 0.1725, 0.0008], ["Si", 0.498, 0.4985, 0.0011], ["Si", 0.6743, 0.8434, 0.9984], ["Si", 0.5026, 0.0047, 0.0078], ["Si", 0.6414, 0.3142, 0.0006], ["Si", 0.826, 0.6585, 0.9948], ["Si", 0.8304, 0.1741, 0.9986], ["C", 0.1726, 0.672, 0.012], ["C", 0.3384, 0.0043, 0.0166], ["C", 0.1789, 0.1683, 0.0095], ["C", 0.332, 0.5011, 0.0123], ["C", 0.5046, 0.8356, 0.0127], ["C", 0.502, 0.342, 0.0166], ["C", 0.6674, 0.671, 0.0109], ["C", 0.8412, 0.0072, 0.0111], ["C", 0.6685, 0.1683, 0.0156], ["C", 0.8262, 0.492, 0.0093], ["C", 0.0016, 0.8301, 0.0096], ["C", 0.003, 0.3373, 0.0112], ["Si", 0.167, 0.6668, 0.0508], ["Si", 0.3332, 0.0007, 0.0537], ["Si", 0.1693, 0.167, 0.0503], ["Si", 0.332, 0.4996, 0.0512], ["Si", 0.5007, 0.8331, 0.0521], ["Si", 0.5003, 0.3349, 0.0534], ["Si", 0.6679, 0.6679, 0.0505], ["Si", 0.8354, 0.0013, 0.0506], ["Si", 0.6679, 0.1679, 0.0532], ["Si", 0.8316, 0.4983, 0.0499], ["Si", 0.9994, 0.8319, 0.0498], ["Si", 0.0008, 0.3344, 0.0504], ["C", 0.1667, 0.5, 0.0643], ["C", 0.3333, 0.8333, 0.0643], ["C", 0.1667, 1.0, 0.0643], ["C", 0.3333, 0.3333, 0.0643], ["C", 0.5, 0.6667, 0.0643], ["C", 0.5, 0.1667, 0.0643], ["C", 0.6667, 0.5, 0.0643], ["C", 0.8333, 0.8333, 0.0643], ["C", 0.6667, 1.0, 0.0643], ["C", 0.8333, 0.3333, 0.0643], ["C", 0.0, 0.6667, 0.0643], ["C", 0.0, 0.1667, 0.0643], ["Si", 0.1667, 0.5, 0.103], ["Si", 0.3333, 0.8333, 0.103], ["Si", 0.1667, 1.0, 0.103], ["Si", 0.3333, 0.3333, 0.103], ["Si", 0.5, 0.6667, 0.103], ["Si", 0.5, 0.1667, 0.103], ["Si", 0.6667, 0.5, 0.103], ["Si", 0.8333, 0.8333, 0.103], ["Si", 0.6667, 1.0, 0.103], ["Si", 0.8333, 0.3333, 0.103], ["Si", 0.0, 0.6667, 0.103], ["Si", 0.0, 0.1667, 0.103], ["C", 0.1667, 0.6667, 0.1159], ["C", 0.3333, 0.0, 0.1159], ["C", 0.1667, 0.1667, 0.1159], ["C", 0.3333, 0.5, 0.1159], ["C", 0.5, 0.8333, 0.1159], ["C", 0.5, 0.3333, 0.1159], ["C", 0.6667, 0.6667, 0.1159], ["C", 0.8333, 0.0, 0.1159], ["C", 0.6667, 0.1667, 0.1159], ["C", 0.8333, 0.5, 0.1159], ["C", 0.0, 0.8333, 0.1159], ["C", 0.0, 0.3333, 0.1159], ["Si", 0.1667, 0.6667, 0.1546], ["Si", 0.3333, 0.0, 0.1546], ["Si", 0.1667, 0.1667, 0.1546], ["Si", 0.3333, 0.5, 0.1546], ["Si", 0.5, 0.8333, 0.1546], ["Si", 0.5, 0.3333, 0.1546], ["Si", 0.6667, 0.6667, 0.1546], ["Si", 0.8333, 0.0, 0.1546], ["Si", 0.6667, 0.1667, 0.1546], ["Si", 0.8333, 0.5, 0.1546], ["Si", 0.0, 0.8333, 0.1546], ["Si", 0.0, 0.3333, 0.1546], ["C", 1.0, 0.5, 0.1673], ["C", 0.1667, 0.8333, 0.1673], ["C", 0.0, 0.0, 0.1673], ["C", 0.1667, 0.3333, 0.1673], ["C", 0.3333, 0.6667, 0.1673], ["C", 0.3333, 0.1667, 0.1673], ["C", 0.5, 0.5, 0.1673], ["C", 0.6667, 0.8333, 0.1673], ["C", 0.5, 1.0, 0.1673], ["C", 0.6667, 0.3333, 0.1673], ["C", 0.8333, 0.6667, 0.1673], ["C", 0.8333, 0.1667, 0.1673], ["Si", 1.0, 0.5, 0.2061], ["Si", 0.1667, 0.8333, 0.2061], ["Si", 0.0, 0.0, 0.2061], ["Si", 0.1667, 0.3333, 0.2061], ["Si", 0.3333, 0.6667, 0.2061], ["Si", 0.3333, 0.1667, 0.2061], ["Si", 0.5, 0.5, 0.2061], ["Si", 0.6667, 0.8333, 0.2061], ["Si", 0.5, 1.0, 0.2061], ["Si", 0.6667, 0.3333, 0.2061], ["Si", 0.8333, 0.6667, 0.2061], ["Si", 0.8333, 0.1667, 0.2061], ["C", 0.1667, 0.6667, 0.219], ["C", 0.3333, 0.0, 0.219], ["C", 0.1667, 0.1667, 0.219], ["C", 0.3333, 0.5, 0.219], ["C", 0.5, 0.8333, 0.219], ["C", 0.5, 0.3333, 0.219], ["C", 0.6667, 0.6667, 0.219], ["C", 0.8333, 0.0, 0.219], ["C", 0.6667, 0.1667, 0.219], ["C", 0.8333, 0.5, 0.219], ["C", 0.0, 0.8333, 0.219], ["C", 0.0, 0.3333, 0.219], ["H", 0.1667, 0.6667, 0.2409], ["H", 0.3333, 0.0, 0.2409], ["H", 0.1667, 0.1667, 0.2409], ["H", 0.3333, 0.5, 0.2409], ["H", 0.5, 0.8333, 0.2409], ["H", 0.5, 0.3333, 0.2409], ["H", 0.6667, 0.6667, 0.2409], ["H", 0.8333, 0.0, 0.2409], ["H", 0.6667, 0.1667, 0.2409], ["H", 0.8333, 0.5, 0.2409], ["H", 0.0, 0.8333, 0.2409], ["H", 0.0, 0.3333, 0.2409], ["La", 0.79, 0.9987, 0.751], ["O", 0.1149, 0.8303, 0.8574], ["N", 0.6468, 0.025, 0.9085], ["La", 0.0464, 0.8037, 0.941], ["La", 0.3901, 0.7543, 0.7549], ["La", 0.3829, 0.809, 0.6229], ["La", 0.4326, 0.4622, 0.7786], ["O", 0.1843, 0.838, 0.5951], ["O", 0.0715, 0.5647, 0.8654], ["O", 0.244, 0.7812, 0.9138], ["O", 0.3784, 0.666, 0.8751], ["N", 0.7867, 0.3795, 0.7229], ["O", 0.2601, 0.5097, 0.7596], ["O", 0.7931, 0.4222, 0.8932], ["N", 0.1344, 0.8986, 0.6654], ["O", 0.0334, 0.1798, 0.7825], ["La", 0.7993, 0.9728, 0.6233], ["La", 0.8754, 0.0848, 0.9343], ["La", 0.3941, 0.0359, 0.6957], ["O", 0.3654, 0.685, 0.9657], ["O", 0.9736, 0.3272, 0.9154], ["La", 0.1611, 0.0715, 0.766], ["N", 0.8046, 0.6423, 0.9595], ["La", 0.4153, 0.4736, 0.8695], ["O", 0.7946, 0.2553, 0.8479], ["Hf", 0.6323, 0.222, 0.7467], ["La", 0.8374, 0.1786, 0.6891], ["O", 0.5026, 0.2431, 0.6633], ["La", 0.9983, 0.6989, 0.6257], ["O", 0.9887, 0.5129, 0.5936], ["La", 0.7107, 0.7566, 0.8113], ["O", 0.347, 0.1735, 0.595], ["O", 0.6501, 0.9366, 0.8207], ["O", 0.6175, 0.4004, 0.7702], ["La", 0.0651, 0.4083, 0.6246], ["O", 0.8324, 0.6285, 0.8294], ["La", 0.7376, 0.3895, 0.8114], ["O", 0.3035, 0.6254, 0.593], ["O", 0.8275, 0.6682, 0.5922], ["La", 0.8686, 0.6673, 0.875], ["O", 0.6425, 0.6517, 0.885], ["O", 0.4025, 0.1369, 0.7387], ["Hf", 0.258, 0.768, 0.8739], ["N", 0.7453, 0.2036, 0.7798], ["La", 0.1174, 0.0489, 0.8676], ["La", 0.4699, 0.0206, 0.8137], ["La", 0.562, 0.8214, 0.6918], ["N", 0.6032, 0.9766, 0.6564], ["O", 0.8021, 0.9054, 0.7076], ["La", 0.6133, 0.5741, 0.6146], ["N", 0.0199, 0.5316, 0.9618], ["N", 0.5037, 0.2101, 0.9723], ["O", 0.5091, 0.0106, 0.5942], ["O", 0.3454, 0.2033, 0.8942], ["La", 0.6123, 0.6535, 0.9375], ["O", 0.3001, 0.8088, 0.792], ["N", 0.1721, 0.6333, 0.6462], ["O", 0.8929, 0.9369, 0.8434], ["O", 0.9787, 0.9072, 0.9023], ["La", 0.004, 0.3788, 0.7593], ["O", 0.38, 0.465, 0.9175], ["La", 0.1098, 0.6603, 0.6891], ["N", 0.7914, 0.1809, 0.9652], ["La", 0.4749, 0.9389, 0.9469], ["La", 0.3232, 0.2586, 0.9413], ["O", 0.497, 0.5464, 0.8222], ["O", 0.5302, 0.2498, 0.8366], ["La", 0.5549, 0.184, 0.8798], ["Hf", 0.9283, 0.8698, 0.6786], ["La", 0.6169, 0.8781, 0.8708], ["O", 0.0592, 0.2605, 0.8614], ["N", 0.7818, 0.7158, 0.6515], ["La", 0.1899, 0.1027, 0.6319], ["La", 0.796, 0.3822, 0.943], ["O", 0.1768, 0.3193, 0.5956], ["La", 0.1954, 0.5306, 0.9331], ["O", 0.2325, 0.0314, 0.8042], ["N", 0.5994, 0.7028, 0.7651], ["O", 0.9539, 0.8492, 0.7739], ["La", 0.8938, 0.137, 0.8219], ["O", 0.0081, 0.9935, 0.5965], ["O", 0.9087, 0.6966, 0.7051], ["N", 0.3346, 0.7909, 0.7084], ["La", 0.6347, 0.2051, 0.6277], ["O", 0.4831, 0.4702, 0.968], ["N", 0.4363, 0.9488, 0.8595], ["La", 0.8134, 0.6206, 0.749], ["O", 0.9494, 0.5598, 0.7791], ["O", 0.0142, 0.0051, 0.9632], ["Hf", 0.9493, 0.3625, 0.876], ["N", 0.625, 0.0419, 0.724], ["O", 0.834, 0.1828, 0.5969], ["La", 0.0758, 0.7697, 0.8079], ["O", 0.9644, 0.2048, 0.7278], ["N", 0.9778, 0.069, 0.658], ["O", 0.6583, 0.3684, 0.5938], ["O", 0.668, 0.859, 0.9646], ["N", 0.621, 0.7787, 0.5973], ["La", 0.7199, 0.4559, 0.6825], ["N", 0.8466, 0.3743, 0.6571], ["O", 0.1686, 0.3323, 0.9638], ["N", 0.2453, 0.9, 0.9666]]}, "structure_after_r2scan": {"lattice_angstrom": [[9.228, 5.328, 0.0], [-9.228, 5.328, 0.0], [0.0, 0.0, 48.877]], "sites_fractional": [["Si", 0.9979, 0.5006, 0.5605], ["Si", 0.1685, 0.8332, 0.5619], ["Si", 0.9979, 0.9965, 0.5629], ["Si", 0.1655, 0.326, 0.5627], ["Si", 0.3278, 0.6604, 0.5604], ["Si", 0.332, 0.1637, 0.5627], ["Si", 0.496, 0.4961, 0.5511], ["Si", 0.6538, 0.8229, 0.5625], ["Si", 0.4993, 0.9995, 0.5609], ["Si", 0.6668, 0.3406, 0.5609], ["Si", 0.8344, 0.6657, 0.5591], ["Si", 0.831, 0.1695, 0.5627], ["C", 0.1649, 0.666, 0.5478], ["C", 0.333, 0.9996, 0.5484], ["C", 0.1648, 0.1621, 0.5489], ["C", 0.3284, 0.4948, 0.5473], ["C", 0.4949, 0.83, 0.5479], ["C", 0.4962, 0.3292, 0.5472], ["C", 0.6652, 0.6643, 0.5469], ["C", 0.8281, 0.9967, 0.5505], ["C", 0.6658, 0.1698, 0.5488], ["C", 0.8328, 0.4999, 0.5468], ["C", 0.0009, 0.8335, 0.5483], ["C", 0.0006, 0.3325, 0.5491], ["Si", 0.1665, 0.6674, 0.5094], ["Si", 0.3325, 0.9995, 0.5098], ["Si", 0.1657, 0.165, 0.5101], ["Si", 0.3313, 0.4988, 0.5082], ["Si", 0.4991, 0.8334, 0.5095], ["Si", 0.499, 0.3313, 0.5082], ["Si", 0.6672, 0.6672, 0.508], ["Si", 0.8321, 0.9998, 0.5106], ["Si", 0.6671, 0.1675, 0.5099], ["Si", 0.8338, 0.4997, 0.5089], ["Si", 0.0012, 0.8338, 0.5096], ["Si", 0.9999, 0.3324, 0.51], ["C", 0.1667, 0.5, 0.4964], ["C", 0.3333, 0.8333, 0.4964], ["C", 0.1667, 1.0, 0.4964], ["C", 0.3333, 0.3333, 0.4964], ["C", 0.5, 0.6667, 0.4964], ["C", 0.5, 0.1667, 0.4964], ["C", 0.6667, 0.5, 0.4964], ["C", 0.8333, 0.8333, 0.4964], ["C", 0.6667, 1.0, 0.4964], ["C", 0.8333, 0.3333, 0.4964], ["C", 0.0, 0.6667, 0.4964], ["C", 0.0, 0.1667, 0.4964], ["Si", 0.1667, 0.5, 0.4577], ["Si", 0.3333, 0.8333, 0.4577], ["Si", 0.1667, 1.0, 0.4577], ["Si", 0.3333, 0.3333, 0.4577], ["Si", 0.5, 0.6667, 0.4577], ["Si", 0.5, 0.1667, 0.4577], ["Si", 0.6667, 0.5, 0.4577], ["Si", 0.8333, 0.8333, 0.4577], ["Si", 0.6667, 1.0, 0.4577], ["Si", 0.8333, 0.3333, 0.4577], ["Si", 0.0, 0.6667, 0.4577], ["Si", 0.0, 0.1667, 0.4577], ["C", 0.1667, 0.6667, 0.4447], ["C", 0.3333, 0.0, 0.4447], ["C", 0.1667, 0.1667, 0.4447], ["C", 0.3333, 0.5, 0.4447], ["C", 0.5, 0.8333, 0.4447], ["C", 0.5, 0.3333, 0.4447], ["C", 0.6667, 0.6667, 0.4447], ["C", 0.8333, 0.0, 0.4447], ["C", 0.6667, 0.1667, 0.4447], ["C", 0.8333, 0.5, 0.4447], ["C", 0.0, 0.8333, 0.4447], ["C", 0.0, 0.3333, 0.4447], ["Si", 0.1667, 0.6667, 0.4061], ["Si", 0.3333, 0.0, 0.4061], ["Si", 0.1667, 0.1667, 0.4061], ["Si", 0.3333, 0.5, 0.4061], ["Si", 0.5, 0.8333, 0.4061], ["Si", 0.5, 0.3333, 0.4061], ["Si", 0.6667, 0.6667, 0.4061], ["Si", 0.8333, 0.0, 0.4061], ["Si", 0.6667, 0.1667, 0.4061], ["Si", 0.8333, 0.5, 0.4061], ["Si", 0.0, 0.8333, 0.4061], ["Si", 0.0, 0.3333, 0.4061], ["C", 1.0, 0.5, 0.3934], ["C", 0.1667, 0.8333, 0.3934], ["C", 0.0, 0.0, 0.3934], ["C", 0.1667, 0.3333, 0.3934], ["C", 0.3333, 0.6667, 0.3934], ["C", 0.3333, 0.1667, 0.3934], ["C", 0.5, 0.5, 0.3934], ["C", 0.6667, 0.8333, 0.3934], ["C", 0.5, 1.0, 0.3934], ["C", 0.6667, 0.3333, 0.3934], ["C", 0.8333, 0.6667, 0.3934], ["C", 0.8333, 0.1667, 0.3934], ["Si", 1.0, 0.5, 0.3546], ["Si", 0.1667, 0.8333, 0.3546], ["Si", 0.0, 0.0, 0.3546], ["Si", 0.1667, 0.3333, 0.3546], ["Si", 0.3333, 0.6667, 0.3546], ["Si", 0.3333, 0.1667, 0.3546], ["Si", 0.5, 0.5, 0.3546], ["Si", 0.6667, 0.8333, 0.3546], ["Si", 0.5, 1.0, 0.3546], ["Si", 0.6667, 0.3333, 0.3546], ["Si", 0.8333, 0.6667, 0.3546], ["Si", 0.8333, 0.1667, 0.3546], ["C", 0.1667, 0.6667, 0.3417], ["C", 0.3333, 0.0, 0.3417], ["C", 0.1667, 0.1667, 0.3417], ["C", 0.3333, 0.5, 0.3417], ["C", 0.5, 0.8333, 0.3417], ["C", 0.5, 0.3333, 0.3417], ["C", 0.6667, 0.6667, 0.3417], ["C", 0.8333, 0.0, 0.3417], ["C", 0.6667, 0.1667, 0.3417], ["C", 0.8333, 0.5, 0.3417], ["C", 0.0, 0.8333, 0.3417], ["C", 0.0, 0.3333, 0.3417], ["H", 0.1667, 0.6667, 0.3198], ["H", 0.3333, 0.0, 0.3198], ["H", 0.1667, 0.1667, 0.3198], ["H", 0.3333, 0.5, 0.3198], ["H", 0.5, 0.8333, 0.3198], ["H", 0.5, 0.3333, 0.3198], ["H", 0.6667, 0.6667, 0.3198], ["H", 0.8333, 0.0, 0.3198], ["H", 0.6667, 0.1667, 0.3198], ["H", 0.8333, 0.5, 0.3198], ["H", 0.0, 0.8333, 0.3198], ["H", 0.0, 0.3333, 0.3198], ["Si", 0.0057, 0.5066, 0.9968], ["Si", 0.1835, 0.845, 0.9994], ["Si", 0.006, 0.9999, 0.997], ["Si", 0.166, 0.3332, 0.9984], ["Si", 0.338, 0.6693, 0.9988], ["Si", 0.3554, 0.167, 0.0034], ["Si", 0.4955, 0.4925, 0.001], ["Si", 0.6702, 0.8414, 0.9979], ["Si", 0.5023, 0.0247, 0.004], ["Si", 0.6472, 0.3142, 0.003], ["Si", 0.8235, 0.6572, 0.995], ["Si", 0.8297, 0.1712, 0.999], ["C", 0.1717, 0.6704, 0.0118], ["C", 0.3331, 0.0003, 0.0176], ["C", 0.1754, 0.1674, 0.0101], ["C", 0.3324, 0.5004, 0.0122], ["C", 0.5028, 0.8436, 0.0105], ["C", 0.5013, 0.3388, 0.0168], ["C", 0.6636, 0.6681, 0.0106], ["C", 0.8392, 0.0039, 0.0109], ["C", 0.6728, 0.169, 0.0168], ["C", 0.8275, 0.4932, 0.0097], ["C", 0.0, 0.8291, 0.0096], ["C", 0.0019, 0.3361, 0.0114], ["Si", 0.1672, 0.6667, 0.0506], ["Si", 0.3326, 0.9995, 0.054], ["Si", 0.1687, 0.1665, 0.0507], ["Si", 0.3323, 0.4999, 0.0511], ["Si", 0.5003, 0.836, 0.0509], ["Si", 0.5003, 0.3345, 0.0536], ["Si", 0.6668, 0.6673, 0.0504], ["Si", 0.8347, 0.0005, 0.0504], ["Si", 0.6683, 0.1671, 0.0535], ["Si", 0.8318, 0.498, 0.0502], ["Si", 0.9991, 0.8316, 0.0498], ["Si", 0.0004, 0.3342, 0.0505], ["C", 0.1667, 0.5, 0.0643], ["C", 0.3333, 0.8333, 0.0643], ["C", 0.1667, 1.0, 0.0643], ["C", 0.3333, 0.3333, 0.0643], ["C", 0.5, 0.6667, 0.0643], ["C", 0.5, 0.1667, 0.0643], ["C", 0.6667, 0.5, 0.0643], ["C", 0.8333, 0.8333, 0.0643], ["C", 0.6667, 1.0, 0.0643], ["C", 0.8333, 0.3333, 0.0643], ["C", 0.0, 0.6667, 0.0643], ["C", 0.0, 0.1667, 0.0643], ["Si", 0.1667, 0.5, 0.103], ["Si", 0.3333, 0.8333, 0.103], ["Si", 0.1667, 1.0, 0.103], ["Si", 0.3333, 0.3333, 0.103], ["Si", 0.5, 0.6667, 0.103], ["Si", 0.5, 0.1667, 0.103], ["Si", 0.6667, 0.5, 0.103], ["Si", 0.8333, 0.8333, 0.103], ["Si", 0.6667, 1.0, 0.103], ["Si", 0.8333, 0.3333, 0.103], ["Si", 0.0, 0.6667, 0.103], ["Si", 0.0, 0.1667, 0.103], ["C", 0.1667, 0.6667, 0.1159], ["C", 0.3333, 0.0, 0.1159], ["C", 0.1667, 0.1667, 0.1159], ["C", 0.3333, 0.5, 0.1159], ["C", 0.5, 0.8333, 0.1159], ["C", 0.5, 0.3333, 0.1159], ["C", 0.6667, 0.6667, 0.1159], ["C", 0.8333, 0.0, 0.1159], ["C", 0.6667, 0.1667, 0.1159], ["C", 0.8333, 0.5, 0.1159], ["C", 0.0, 0.8333, 0.1159], ["C", 0.0, 0.3333, 0.1159], ["Si", 0.1667, 0.6667, 0.1546], ["Si", 0.3333, 0.0, 0.1546], ["Si", 0.1667, 0.1667, 0.1546], ["Si", 0.3333, 0.5, 0.1546], ["Si", 0.5, 0.8333, 0.1546], ["Si", 0.5, 0.3333, 0.1546], ["Si", 0.6667, 0.6667, 0.1546], ["Si", 0.8333, 0.0, 0.1546], ["Si", 0.6667, 0.1667, 0.1546], ["Si", 0.8333, 0.5, 0.1546], ["Si", 0.0, 0.8333, 0.1546], ["Si", 0.0, 0.3333, 0.1546], ["C", 1.0, 0.5, 0.1673], ["C", 0.1667, 0.8333, 0.1673], ["C", 0.0, 0.0, 0.1673], ["C", 0.1667, 0.3333, 0.1673], ["C", 0.3333, 0.6667, 0.1673], ["C", 0.3333, 0.1667, 0.1673], ["C", 0.5, 0.5, 0.1673], ["C", 0.6667, 0.8333, 0.1673], ["C", 0.5, 1.0, 0.1673], ["C", 0.6667, 0.3333, 0.1673], ["C", 0.8333, 0.6667, 0.1673], ["C", 0.8333, 0.1667, 0.1673], ["Si", 1.0, 0.5, 0.2061], ["Si", 0.1667, 0.8333, 0.2061], ["Si", 0.0, 0.0, 0.2061], ["Si", 0.1667, 0.3333, 0.2061], ["Si", 0.3333, 0.6667, 0.2061], ["Si", 0.3333, 0.1667, 0.2061], ["Si", 0.5, 0.5, 0.2061], ["Si", 0.6667, 0.8333, 0.2061], ["Si", 0.5, 1.0, 0.2061], ["Si", 0.6667, 0.3333, 0.2061], ["Si", 0.8333, 0.6667, 0.2061], ["Si", 0.8333, 0.1667, 0.2061], ["C", 0.1667, 0.6667, 0.219], ["C", 0.3333, 0.0, 0.219], ["C", 0.1667, 0.1667, 0.219], ["C", 0.3333, 0.5, 0.219], ["C", 0.5, 0.8333, 0.219], ["C", 0.5, 0.3333, 0.219], ["C", 0.6667, 0.6667, 0.219], ["C", 0.8333, 0.0, 0.219], ["C", 0.6667, 0.1667, 0.219], ["C", 0.8333, 0.5, 0.219], ["C", 0.0, 0.8333, 0.219], ["C", 0.0, 0.3333, 0.219], ["H", 0.1667, 0.6667, 0.2409], ["H", 0.3333, 0.0, 0.2409], ["H", 0.1667, 0.1667, 0.2409], ["H", 0.3333, 0.5, 0.2409], ["H", 0.5, 0.8333, 0.2409], ["H", 0.5, 0.3333, 0.2409], ["H", 0.6667, 0.6667, 0.2409], ["H", 0.8333, 0.0, 0.2409], ["H", 0.6667, 0.1667, 0.2409], ["H", 0.8333, 0.5, 0.2409], ["H", 0.0, 0.8333, 0.2409], ["H", 0.0, 0.3333, 0.2409], ["La", 0.7745, 0.9865, 0.7509], ["O", 0.0979, 0.8084, 0.858], ["N", 0.633, 0.9939, 0.908], ["La", 0.0412, 0.7943, 0.9409], ["La", 0.3776, 0.7438, 0.7542], ["La", 0.3652, 0.8005, 0.6242], ["La", 0.4103, 0.442, 0.7782], ["O", 0.1747, 0.8334, 0.5958], ["O", 0.0565, 0.544, 0.8643], ["O", 0.2321, 0.7632, 0.9137], ["O", 0.3581, 0.6405, 0.8763], ["N", 0.7542, 0.3577, 0.722], ["O", 0.2435, 0.5002, 0.7589], ["O", 0.7785, 0.4021, 0.8933], ["N", 0.1106, 0.8747, 0.6652], ["O", 0.0212, 0.1705, 0.7824], ["La", 0.7877, 0.9733, 0.6231], ["La", 0.8602, 0.0642, 0.9343], ["La", 0.3782, 0.0218, 0.6967], ["O", 0.3607, 0.6724, 0.965], ["O", 0.9652, 0.3121, 0.9149], ["La", 0.1467, 0.0526, 0.7686], ["N", 0.8005, 0.6383, 0.9597], ["La", 0.3995, 0.4494, 0.8698], ["O", 0.7765, 0.2321, 0.8481], ["Hf", 0.611, 0.2043, 0.7477], ["La", 0.8112, 0.1653, 0.6894], ["O", 0.4704, 0.2203, 0.6628], ["La", 0.9845, 0.6816, 0.6255], ["O", 0.9887, 0.5072, 0.5936], ["La", 0.6922, 0.7342, 0.8105], ["O", 0.3474, 0.1718, 0.5958], ["O", 0.6325, 0.9154, 0.8177], ["O", 0.5964, 0.3772, 0.7712], ["La", 0.0448, 0.3869, 0.6256], ["O", 0.8137, 0.6087, 0.8301], ["La", 0.7185, 0.3711, 0.8116], ["O", 0.3123, 0.6311, 0.593], ["O", 0.8236, 0.6653, 0.5922], ["La", 0.854, 0.6506, 0.8754], ["O", 0.6266, 0.6302, 0.8861], ["O", 0.3804, 0.1169, 0.7407], ["Hf", 0.2429, 0.746, 0.8739], ["N", 0.7304, 0.1894, 0.7801], ["La", 0.1042, 0.0302, 0.8663], ["La", 0.4546, 0.0018, 0.8138], ["La", 0.5426, 0.8041, 0.6909], ["N", 0.5843, 0.9675, 0.6577], ["O", 0.7832, 0.8943, 0.7069], ["La", 0.6043, 0.5787, 0.6139], ["N", 0.0154, 0.5248, 0.9618], ["N", 0.5038, 0.1742, 0.9771], ["O", 0.5043, 0.9987, 0.5942], ["O", 0.3296, 0.1789, 0.8959], ["La", 0.6017, 0.6365, 0.938], ["O", 0.281, 0.8022, 0.7899], ["N", 0.1591, 0.6124, 0.6469], ["O", 0.8682, 0.9149, 0.8448], ["O", 0.9687, 0.8926, 0.9025], ["La", 0.99, 0.3649, 0.7597], ["O", 0.3627, 0.4408, 0.9181], ["La", 0.0898, 0.6477, 0.689], ["N", 0.7899, 0.1731, 0.9654], ["La", 0.4593, 0.9155, 0.9451], ["La", 0.3022, 0.2347, 0.9422], ["O", 0.4782, 0.5252, 0.8224], ["O", 0.5096, 0.2282, 0.8378], ["La", 0.5417, 0.1639, 0.8797], ["Hf", 0.9075, 0.8559, 0.6782], ["La", 0.6024, 0.8529, 0.87], ["O", 0.0437, 0.242, 0.8605], ["N", 0.757, 0.7088, 0.6509], ["La", 0.177, 0.0874, 0.6322], ["La", 0.7949, 0.3722, 0.9433], ["O", 0.1739, 0.3215, 0.5958], ["La", 0.1878, 0.5138, 0.9327], ["O", 0.2032, 0.0146, 0.8086], ["N", 0.5827, 0.6704, 0.7645], ["O", 0.9343, 0.8293, 0.775], ["La", 0.8765, 0.1159, 0.8219], ["O", 0.9994, 0.9923, 0.5965], ["O", 0.8812, 0.6788, 0.7045], ["N", 0.3134, 0.7748, 0.7084], ["La", 0.6065, 0.1961, 0.6265], ["O", 0.4791, 0.4472, 0.9683], ["N", 0.4212, 0.9254, 0.8589], ["La", 0.7902, 0.6021, 0.749], ["O", 0.9281, 0.5405, 0.7795], ["O", 0.0173, 0.0062, 0.9631], ["Hf", 0.9353, 0.3435, 0.8756], ["N", 0.6023, 0.0208, 0.7257], ["O", 0.8294, 0.1815, 0.5964], ["La", 0.0565, 0.7482, 0.8084], ["O", 0.9429, 0.194, 0.7275], ["N", 0.9667, 0.0588, 0.6577], ["O", 0.6574, 0.3678, 0.5935], ["O", 0.6662, 0.8497, 0.9638], ["N", 0.6234, 0.7789, 0.5964], ["La", 0.6949, 0.4403, 0.6819], ["N", 0.8193, 0.3606, 0.6564], ["O", 0.1652, 0.3274, 0.9646], ["N", 0.2423, 0.896, 0.9665]]}, "definitions": "The barrier for holes is the channel's valence edge less the insulator's, and that for electrons is the insulator's conduction edge less the channel's. By our own rule, the glass's valence edge passes over one filled level for every 20 anions, which in oxides usually puts it 0.2 to 0.7 eV under the highest, and with nitrogen can put it further. Its conduction edge passes over up to as many empty levels that are spread over fewer than ten atoms.", "run_times": ["r²SCAN and HSE06 on the channel's crystal (8 atoms): 8 s on 16 vCPUs (Intel Xeon).", "melt, quench and vibrations of the glass with PET-MAD, 6 runs (94 atoms): 1,644 to 1,760 s each on 4 vCPUs (AMD EPYC).", "r²SCAN relaxation of the glass in the DFT code, 6 runs (94 atoms): 402 to 1,306 s each on 16 vCPUs (AMD EPYC, Intel Xeon).", "levels of the glass in the DFT code, once with HSE06 and twice with dielectric-dependent PBE0, 6 runs (94 atoms): 404 to 981 s each on 16 vCPUs (AMD EPYC, Intel Xeon).", "melt and quench of the insulator on the channel with PET-MAD, 10 runs (270 atoms): 1,060 to 19,045 s each on 16 vCPUs (AMD EPYC).", "r²SCAN relaxation of the stack in the DFT code, 10 runs (366 atoms): 246 to 635 s each on 16 vCPUs (AMD EPYC, Intel Xeon)."]}